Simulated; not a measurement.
{"formula": "Sn2Se3S", "space_group": "R-3m", "property": "effective masses", "method": {"name": "r²SCAN+rVV10 without spin–orbit coupling or phonons, as the bare bands' conductivity masses, averaged over each edge's carriers at 300 K", "program": "The DFT code and BoltzTraP2 26.3.1", "known_error": "In our tests against HSE06 with spin–orbit coupling, r²SCAN's mean masses were 8% off for the electrons of 12 semiconductors and 13% off for the holes of nine, which were mostly too light."}, "notes": ["A carrier's mass is the harmonic mean over directions.", "The distance to the next band is the least at one k-point, among the states within 0.1 eV of the edge.", "Spin–orbit coupling on its heavy atoms can change the masses markedly.", "Coordinates of k are in the reciprocal axes of the conventional cell."], "caution": "Some of these results are doubtful; see the notes after them.", "values": {"electron_mass_mₑ": 0.37, "electron_masses_by_direction_mₑ": {"in the ab plane": 0.32, "along c": 0.51}, "electron_density_of_states_mass_mₑ": 0.36, "effective_density_of_conduction_states_at_300_K_per_cm3": 5.5e+18, "conduction_bottom_at": "Γ", "distance_to_the_next_conduction_band_eV": 0.18, "hole_mass_mₑ": 0.9, "hole_masses_by_direction_mₑ": {"in the ab plane": 1.0, "along c": 0.7}, "hole_density_of_states_mass_mₑ": 5.0, "effective_density_of_valence_states_at_300_K_per_cm3": 2.8e+20, "valence_top_at": "near k = (0.31, 0.31, 0)", "distance_to_the_next_valence_band_eV": 0.05}, "structure": {"cell": {"a": 7.565, "c": 18.845}, "sites": [["Sn", "3a", 0, 0, 0], ["Sn", "9e", 0.5, 0, 0], ["Se", "18h", 0.166, 0.834, 0.0843], ["S", "6c", 0, 0, 0.2582]], "relaxed_in": "r²SCAN+rVV10", "starting_structure": "a calculated one from the Alexandria database"}, "ground_state": {"method": "r²SCAN+rVV10", "program": "dft", "energy_above_hull_meV_per_atom": 10, "magnetic_order": "none"}, "notes_on_the_results": {"notes": ["HSE06 puts the valence top near k = (0.31, 0, 1.03), so the holes' masses may differ from these.", "The remaining notes are on the crystal's structure and ground state.", "At its size, the gap in r²SCAN+rVV10 is typically 20 to 40% too narrow, by our tests, and can be under half the real one."]}, "run_times": {"this_property": ["r²SCAN+rVV10 single point with band energies, 6 runs (12 atoms, 4×4×4 k-mesh): from 4 s (bands at 32 k-points) to 38 s (bands at 320 k-points) on 16 vCPUs, summing to 2.1 min.", "r²SCAN+rVV10 single point with band energies (12 atoms, 4×4×4 k-mesh, bands at 1 k-point): 13 s on 4 vCPUs (Intel Xeon).", "BoltzTraP2, band interpolation and Boltzmann transport (12 atoms, 10 bands, 718 irreducible k-points): 21 s on 4 vCPUs (AMD EPYC).", "Together these used 36 vCPU-minutes."]}}